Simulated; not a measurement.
{"material": "amorphous Hf₀.₆Al₀.₄O₁.₈ on monolayer MoTe₂", "family": "amorphous insulators on monolayer channels", "design": {"channel": "MoTe2", "host": "Hf", "guest": "Al", "share": 0.4, "nitrogen": 0}, "what": "one periodic stack of amorphous Hf₀.₆Al₀.₄O₁.₈ and monolayer MoTe₂, with two interfaces", "formula": "Al20Hf30Mo12H8O94Te24", "method": "A stack is periodic, with one perfect trigonal prismatic sheet of 12 formula units between the two faces of a film of the insulator. The film was melted and quenched alone by the learned potential PET-MAD, with every mass set to 25 u, and four hydrogens on each face, which extra anions balance (two H₂O in an oxide). Restraints kept it within 21 Å, the anions apart, and each hydrogen on an anion near its face. That potential, with D3's dispersion, laid the sheet on the film and set the stack's height. Then r²SCAN+rVV10 relaxed its atoms for up to about eight steps at Γ, and r²SCAN at one other k-point lined up the sheet and the film's middle by the potentials at their atoms. The insulator's edges are medians over 6 cells of the glass alone, which PET-MAD quenched and r²SCAN relaxed. They are from PBE0 with 1/ε∞ of exact exchange, in one snapshot of PET-MAD's zero-point and 300 K vibrations. The sheet is cut from the 2H crystal, as r²SCAN+rVV10 relaxes that. Its edges are the free sheet's in HSE06, each moved as spin–orbit coupling moves r²SCAN's. The code is our DFT code, but for the crystal, the spin–orbit shifts and the glass's ε∞, which are VASP's.", "check_against_measurements": {"summary": "This method failed its check, against 20 barriers for holes by photoemission on MoS₂ and WS₂ of one or more layers. A change of insulator was 1.31 eV off (root mean square), where 0.5 was allowed and predicting no change gives 1.28. The values were 1.0 eV off, and the worst, one each of TiO₂ and ZnO, 2.5 eV. Three changes of channel on silica were 0.95 eV off, against 0.57. Six conduction edges by internal photoemission were from 0.4 eV too low to 1.4 eV too high. These figures are from before hydrogen was tethered to the anions in the melt. The channel's gap, which the barrier for electrons subtracts, is unchecked, as are the density, the permittivity and the bonds.", "properties": {}}, "caveats": ["The barriers rest on the dipoles of the film's faces, which the potential and the assumed amount of hydrogen set, and the standard errors leave that out. The potential feels no long-range field, and nothing keeps a film unpolarised. So a stack's barriers are for the film's middle, between faces whose own can differ by 2 eV. An insulator that is grown on a sheet may meet it quite differently, and its screening of the sheet's gap isn't included.", "A stack has a gap if r²SCAN gives it over 0.3 eV at its one k-point. The others are averaged in, and the mean is unsound if they are the majority.", "By our own rule, a cell is partly crystallised if its cations' strongest Bragg peak is over half a perfect crystal's. Glassy ones have 0.15 to 0.4 of it, and some lie between.", "The hybrid's gaps of these glasses can miss those of real films by about 2 eV either way. Silica's is 9.9 eV against a measured 8.9 (Afanas'ev and Stesmans, 2000).", "The quick quench leaves defects in some films, such as molecules of water, or silicon with under four anions."], "this_stack": {"electron_barrier_ev": 2.146, "hole_barrier_ev": 3.062, "r2scan_gap_at_one_k_point_ev": 1.498}, "mean_of_all_stacks": {"electron_barrier_ev": 1.986, "hole_barrier_ev": 3.224, "percent_with_a_gap": 100.0}, "partly_crystallised": false, "strongest_bragg_peak_of_the_cations": 0.247, "closest_pair_across_without_hydrogen": {"atoms": "Te–O", "angstrom": 3.22}, "hydrogens_on_no_anion": 0, "oxygens_with_two_or_more_hydrogens": 0, "quench_ps": 14.4, "structure_from_learned_potential": {"lattice_angstrom": [[12.271, 0.0, 0.0], [-6.135, 10.627, 0.0], [0.0, 0.0, 24.942]], "sites_fractional": [["Mo", 0.1666, 0.6666, 0.0715], ["Te", 0.8329, 0.3311, 0.9987], ["Te", 0.8339, 0.335, 0.144], ["Mo", 0.3328, 0.0002, 0.0724], ["Te", 0.0019, 0.6678, 0.9984], ["Te", 0.999, 0.6657, 0.143], ["Mo", 0.1652, 0.1661, 0.0723], ["Te", 0.8341, 0.8352, 0.999], ["Te", 0.8312, 0.8316, 0.143], ["Mo", 0.333, 0.4997, 0.0713], ["Te", 0.9991, 0.1661, 0.9998], ["Te", 0.9987, 0.1669, 0.1441], ["Mo", 0.4992, 0.8324, 0.072], ["Te", 0.1656, 0.4995, 0.9994], ["Te", 0.1667, 0.4997, 0.1435], ["Mo", 0.4953, 0.3298, 0.0701], ["Te", 0.1671, 0.0007, 0.9999], ["Te", 0.1652, 0.9993, 0.1442], ["Mo", 0.6654, 0.6681, 0.0696], ["Te", 0.3285, 0.3308, 0.9994], ["Te", 0.3327, 0.3331, 0.1438], ["Mo", 0.8327, 0.0004, 0.0721], ["Te", 0.4979, 0.6668, 0.9984], ["Te", 0.5003, 0.6654, 0.1434], ["Mo", 0.6665, 0.1688, 0.0727], ["Te", 0.3334, 0.8337, 1.0], ["Te", 0.3329, 0.8327, 0.144], ["Mo", 0.8361, 0.4996, 0.0697], ["Te", 0.4989, 0.1646, 0.9999], ["Te", 0.4987, 0.1679, 0.1442], ["Mo", 0.9997, 0.8333, 0.0712], ["Te", 0.6658, 0.4985, 0.9982], ["Te", 0.6658, 0.498, 0.1372], ["Mo", 0.999, 0.3331, 0.0717], ["Te", 0.6653, 0.0017, 0.0012], ["Te", 0.6657, 0.0002, 0.144], ["O", 0.179, 0.3751, 0.3504], ["O", 0.9919, 0.1906, 0.6875], ["O", 0.1972, 0.8121, 0.3898], ["Hf", 0.2932, 0.9991, 0.7212], ["Hf", 0.1937, 0.2318, 0.3679], ["O", 0.7897, 0.777, 0.7069], ["Hf", 0.7622, 0.0321, 0.8293], ["O", 0.6349, 0.7659, 0.5845], ["O", 0.8695, 0.5801, 0.3301], ["O", 0.7564, 0.9938, 0.7466], ["Hf", 0.828, 0.0752, 0.3812], ["O", 0.3509, 0.3337, 0.6326], ["O", 0.9632, 0.8253, 0.5889], ["Hf", 0.0465, 0.1847, 0.5109], ["O", 0.7809, 0.006, 0.5486], ["Al", 0.1793, 0.7842, 0.6348], ["O", 0.9091, 0.2386, 0.5487], ["Al", 0.9128, 0.4988, 0.6383], ["O", 0.5502, 0.9501, 0.6405], ["O", 0.8397, 0.4178, 0.5783], ["O", 0.617, 0.6737, 0.3287], ["Al", 0.8352, 0.9044, 0.7577], ["Al", 0.3075, 0.5087, 0.3252], ["Hf", 0.9654, 0.8724, 0.6675], ["Hf", 0.8765, 0.1202, 0.619], ["O", 0.6761, 0.0812, 0.3309], ["Hf", 0.7477, 0.1216, 0.5003], ["O", 0.8671, 0.9524, 0.6316], ["Hf", 0.8955, 0.425, 0.4135], ["O", 0.2416, 0.9013, 0.5842], ["Al", 0.4268, 0.4857, 0.6017], ["Hf", 0.1632, 0.2139, 0.6617], ["O", 0.1346, 0.1561, 0.4452], ["Hf", 0.1721, 0.5369, 0.631], ["O", 0.8379, 0.3374, 0.7487], ["Al", 0.5513, 0.0114, 0.3792], ["O", 0.5985, 0.0101, 0.8035], ["O", 0.0626, 0.2027, 0.5933], ["Hf", 0.9994, 0.7066, 0.3766], ["Hf", 0.2652, 0.6908, 0.3857], ["O", 0.7191, 0.8909, 0.3852], ["O", 0.6791, 0.5409, 0.262], ["O", 0.9975, 0.9756, 0.7339], ["O", 0.0606, 0.6321, 0.623], ["Hf", 0.2181, 0.4472, 0.7548], ["O", 0.7883, 0.3162, 0.4858], ["O", 0.5282, 0.5824, 0.6542], ["O", 0.3902, 0.6143, 0.379], ["O", 0.4737, 0.2063, 0.5719], ["O", 0.2423, 0.6101, 0.3072], ["O", 0.6237, 0.1279, 0.5512], ["O", 0.0317, 0.3405, 0.7761], ["Hf", 0.6141, 0.0267, 0.716], ["Hf", 0.8098, 0.8541, 0.559], ["O", 0.6997, 0.7736, 0.7946], ["Hf", 0.4255, 0.3568, 0.7285], ["O", 0.8823, 0.2788, 0.3662], ["O", 0.2157, 0.022, 0.7869], ["O", 0.9912, 0.4145, 0.6608], ["Hf", 0.1109, 0.1018, 0.7957], ["O", 0.5747, 0.4141, 0.3405], ["O", 0.7376, 0.3329, 0.2763], ["O", 0.0126, 0.8384, 0.3098], ["Hf", 0.3323, 0.2924, 0.4879], ["O", 0.2858, 0.7289, 0.657], ["O", 0.4716, 0.1316, 0.8712], ["O", 0.982, 0.4805, 0.8554], ["O", 0.2007, 0.1779, 0.8632], ["O", 0.2086, 0.262, 0.7492], ["O", 0.7987, 0.2083, 0.845], ["Al", 0.4275, 0.216, 0.6382], ["O", 0.8754, 0.5852, 0.4367], ["O", 0.6393, 0.6157, 0.4383], ["O", 0.6513, 0.4737, 0.5678], ["O", 0.5868, 0.3825, 0.4741], ["O", 0.2155, 0.1629, 0.5398], ["Hf", 0.3819, 0.2264, 0.8625], ["O", 0.9333, 0.8156, 0.421], ["O", 0.4068, 0.505, 0.7569], ["O", 0.3102, 0.1687, 0.6936], ["O", 0.1895, 0.1425, 0.3018], ["O", 0.2694, 0.6517, 0.4682], ["Al", 0.1751, 0.4951, 0.4938], ["O", 0.1161, 0.0375, 0.636], ["Hf", 0.5228, 0.2872, 0.403], ["O", 0.4123, 0.0608, 0.6522], ["O", 0.9794, 0.9825, 0.5102], ["O", 0.4375, 0.2666, 0.7894], ["O", 0.5312, 0.7793, 0.4736], ["O", 0.1567, 0.9348, 0.4831], ["Hf", 0.5993, 0.6503, 0.7258], ["Hf", 0.4946, 0.7577, 0.6219], ["Al", 0.358, 0.7569, 0.7239], ["O", 0.2041, 0.4184, 0.6773], ["Hf", 0.6969, 0.3874, 0.7329], ["Hf", 0.3063, 0.9845, 0.4315], ["O", 0.9195, 0.0149, 0.8185], ["O", 0.3811, 0.1642, 0.4603], ["O", 0.9031, 0.1382, 0.4546], ["Al", 0.5473, 0.5196, 0.3018], ["Hf", 0.6521, 0.3272, 0.5424], ["Hf", 0.1308, 0.9745, 0.5591], ["O", 0.3942, 0.912, 0.7368], ["Al", 0.4069, 0.7965, 0.4946], ["O", 0.4707, 0.1001, 0.3825], ["O", 0.3997, 0.4803, 0.283], ["O", 0.5929, 0.1736, 0.7415], ["O", 0.2006, 0.3646, 0.4931], ["O", 0.1045, 0.485, 0.5576], ["O", 0.1368, 0.8544, 0.6874], ["O", 0.7758, 0.1614, 0.6722], ["Hf", 0.5725, 0.7271, 0.407], ["O", 0.3472, 0.5767, 0.5987], ["O", 0.6978, 0.3678, 0.8151], ["Al", 0.7446, 0.2462, 0.3286], ["O", 0.6626, 0.0569, 0.4319], ["O", 0.4202, 0.8199, 0.5642], ["Al", 0.9263, 0.288, 0.7092], ["O", 0.6134, 0.5015, 0.7469], ["Al", 0.0748, 0.9993, 0.3276], ["O", 0.2505, 0.6193, 0.7551], ["Al", 0.6133, 0.5354, 0.5105], ["Al", 0.9353, 0.3905, 0.533], ["O", 0.5475, 0.3272, 0.6798], ["Hf", 0.4539, 0.0016, 0.583], ["O", 0.3684, 0.3257, 0.4046], ["O", 0.5049, 0.7637, 0.7083], ["Al", 0.0557, 0.9741, 0.4444], ["Al", 0.9115, 0.3569, 0.8119], ["O", 0.4482, 0.4633, 0.5306], ["O", 0.6919, 0.9025, 0.8862], ["O", 0.9802, 0.0627, 0.3557], ["O", 0.3929, 0.9335, 0.4858], ["O", 0.0613, 0.576, 0.3829], ["O", 0.7072, 0.3311, 0.3806], ["O", 0.4328, 0.8528, 0.3819], ["O", 0.4906, 0.3955, 0.8915], ["Al", 0.8072, 0.6813, 0.4509], ["O", 0.1565, 0.0015, 0.3864], ["Hf", 0.6155, 0.1845, 0.8227], ["O", 0.7669, 0.6935, 0.5171], ["O", 0.019, 0.4325, 0.469], ["O", 0.824, 0.5155, 0.6863], ["Al", 0.7264, 0.452, 0.3089], ["H", 0.1564, 0.5661, 0.2949], ["H", 0.9597, 0.7931, 0.2799], ["H", 0.6787, 0.5276, 0.2236], ["H", 0.7011, 0.734, 0.318], ["H", 0.6734, 0.7806, 0.8305], ["H", 0.572, 0.4406, 0.8744], ["H", 0.7475, 0.8873, 0.9084], ["H", 0.9311, 0.5126, 0.8697]]}, "structure_after_r2scan": {"lattice_angstrom": [[12.271, 0.0, 0.0], [-6.135, 10.627, 0.0], [0.0, 0.0, 24.942]], "sites_fractional": [["Mo", 0.1817, 0.64, 0.0772], ["Te", 0.8487, 0.2885, 0.0022], ["Te", 0.8519, 0.2933, 0.1535], ["Mo", 0.3657, 0.9553, 0.0782], ["Te", 0.0159, 0.6244, 0.0011], ["Te", 0.0143, 0.6233, 0.1522], ["Mo", 0.18, 0.1377, 0.0776], ["Te", 0.8495, 0.7928, 0.001], ["Te", 0.8475, 0.7875, 0.1518], ["Mo", 0.3651, 0.4542, 0.0755], ["Te", 0.0141, 0.1226, 0.0019], ["Te", 0.015, 0.1236, 0.1535], ["Mo", 0.4975, 0.7724, 0.0778], ["Te", 0.1813, 0.4562, 0.0114], ["Te", 0.1841, 0.4571, 0.142], ["Mo", 0.4944, 0.2673, 0.0754], ["Te", 0.1846, 0.9577, 0.012], ["Te", 0.182, 0.9563, 0.1431], ["Mo", 0.6821, 0.639, 0.0747], ["Te", 0.344, 0.2835, 0.0007], ["Te", 0.3485, 0.289, 0.1523], ["Mo", 0.865, 0.9568, 0.0783], ["Te", 0.5144, 0.6241, 0.0006], ["Te", 0.5152, 0.6206, 0.1508], ["Mo", 0.6829, 0.1418, 0.0795], ["Te", 0.3489, 0.7899, 0.0017], ["Te", 0.3474, 0.7882, 0.1536], ["Mo", 0.8665, 0.4569, 0.0761], ["Te", 0.5173, 0.1188, 0.0021], ["Te", 0.5139, 0.1233, 0.154], ["Mo", 0.9999, 0.7748, 0.0766], ["Te", 0.6801, 0.4523, 0.0094], ["Te", 0.6796, 0.4521, 0.1363], ["Mo", 0.9996, 0.2737, 0.0776], ["Te", 0.6816, 0.9581, 0.0149], ["Te", 0.6812, 0.9561, 0.1442], ["O", 0.1764, 0.3909, 0.3535], ["O", 0.9862, 0.1984, 0.6858], ["O", 0.1852, 0.8191, 0.3892], ["Hf", 0.2909, 0.0079, 0.7203], ["Hf", 0.1908, 0.2454, 0.3678], ["O", 0.7874, 0.7885, 0.7044], ["Hf", 0.7592, 0.0415, 0.8284], ["O", 0.6321, 0.7785, 0.582], ["O", 0.8611, 0.5926, 0.326], ["O", 0.7506, 0.003, 0.7455], ["Hf", 0.8239, 0.0851, 0.3799], ["O", 0.3465, 0.3433, 0.6324], ["O", 0.9598, 0.8339, 0.5873], ["Hf", 0.0428, 0.194, 0.5098], ["O", 0.7804, 0.0173, 0.5461], ["Al", 0.1765, 0.7936, 0.6334], ["O", 0.906, 0.2491, 0.5475], ["Al", 0.9097, 0.5078, 0.6374], ["O", 0.5466, 0.9576, 0.6394], ["O", 0.8371, 0.4277, 0.5772], ["O", 0.6119, 0.68, 0.3258], ["Al", 0.8334, 0.9168, 0.7553], ["Al", 0.302, 0.5215, 0.3243], ["Hf", 0.9636, 0.8824, 0.666], ["Hf", 0.872, 0.1296, 0.6177], ["O", 0.6715, 0.0898, 0.3299], ["Hf", 0.7443, 0.1326, 0.499], ["O", 0.8644, 0.9625, 0.6297], ["Hf", 0.8915, 0.4332, 0.4125], ["O", 0.2374, 0.9085, 0.5822], ["Al", 0.4227, 0.4947, 0.6011], ["Hf", 0.1579, 0.2213, 0.6605], ["O", 0.1326, 0.1664, 0.4445], ["Hf", 0.1685, 0.5462, 0.6307], ["O", 0.8317, 0.3426, 0.7476], ["Al", 0.547, 0.0232, 0.3782], ["O", 0.5952, 0.0215, 0.8036], ["O", 0.0575, 0.2099, 0.5921], ["Hf", 0.9913, 0.7154, 0.3733], ["Hf", 0.2557, 0.7, 0.3848], ["O", 0.7138, 0.9002, 0.3836], ["O", 0.6645, 0.54, 0.2563], ["O", 0.9956, 0.9896, 0.7309], ["O", 0.0575, 0.6413, 0.6228], ["Hf", 0.2131, 0.4543, 0.7533], ["O", 0.7856, 0.3262, 0.4846], ["O", 0.5263, 0.5964, 0.6518], ["O", 0.3886, 0.633, 0.376], ["O", 0.4698, 0.2198, 0.5704], ["O", 0.2377, 0.6227, 0.3057], ["O", 0.6194, 0.1368, 0.55], ["O", 0.0262, 0.3467, 0.7743], ["Hf", 0.6085, 0.0362, 0.7155], ["Hf", 0.8077, 0.8654, 0.5576], ["O", 0.6998, 0.7832, 0.7917], ["Hf", 0.4205, 0.3642, 0.728], ["O", 0.8779, 0.2874, 0.3649], ["O", 0.2059, 0.0243, 0.7839], ["O", 0.9864, 0.4224, 0.6598], ["Hf", 0.1104, 0.1117, 0.7953], ["O", 0.5711, 0.4242, 0.3389], ["O", 0.7319, 0.3413, 0.2756], ["O", 0.0106, 0.8532, 0.3079], ["Hf", 0.3307, 0.2997, 0.4877], ["O", 0.2849, 0.7408, 0.6547], ["O", 0.4765, 0.1615, 0.875], ["O", 0.9828, 0.4916, 0.8516], ["O", 0.2045, 0.1926, 0.8613], ["O", 0.2048, 0.2702, 0.7472], ["O", 0.7952, 0.2176, 0.845], ["Al", 0.4221, 0.2227, 0.637], ["O", 0.8704, 0.5941, 0.434], ["O", 0.6372, 0.6244, 0.437], ["O", 0.6508, 0.4852, 0.5668], ["O", 0.5835, 0.3921, 0.4733], ["O", 0.2116, 0.1713, 0.539], ["Hf", 0.3883, 0.2572, 0.8658], ["O", 0.9314, 0.8265, 0.4196], ["O", 0.4026, 0.5138, 0.7545], ["O", 0.3052, 0.1749, 0.6923], ["O", 0.187, 0.1597, 0.3008], ["O", 0.2644, 0.6612, 0.4671], ["Al", 0.1724, 0.5047, 0.4936], ["O", 0.1125, 0.0462, 0.6333], ["Hf", 0.52, 0.2985, 0.4017], ["O", 0.4089, 0.0684, 0.6499], ["O", 0.9771, 0.9921, 0.5085], ["O", 0.4301, 0.277, 0.7904], ["O", 0.5266, 0.789, 0.4697], ["O", 0.1571, 0.9473, 0.481], ["Hf", 0.5967, 0.6596, 0.7246], ["Hf", 0.4913, 0.7652, 0.621], ["Al", 0.3538, 0.7651, 0.7219], ["O", 0.1981, 0.425, 0.6759], ["Hf", 0.6918, 0.3949, 0.7317], ["Hf", 0.3056, 0.9921, 0.429], ["O", 0.9186, 0.029, 0.8155], ["O", 0.3788, 0.1729, 0.4584], ["O", 0.8991, 0.1477, 0.4532], ["Al", 0.5391, 0.525, 0.2986], ["Hf", 0.649, 0.3379, 0.5419], ["Hf", 0.1268, 0.9819, 0.5574], ["O", 0.3927, 0.9206, 0.7355], ["Al", 0.4036, 0.807, 0.4922], ["O", 0.4689, 0.1138, 0.3802], ["O", 0.3893, 0.484, 0.2834], ["O", 0.5844, 0.1813, 0.7417], ["O", 0.1972, 0.3734, 0.4927], ["O", 0.1005, 0.4936, 0.5572], ["O", 0.1353, 0.8652, 0.6856], ["O", 0.7699, 0.17, 0.6708], ["Hf", 0.5707, 0.734, 0.405], ["O", 0.3419, 0.5843, 0.5976], ["O", 0.6954, 0.3776, 0.8133], ["Al", 0.7395, 0.2552, 0.3278], ["O", 0.6582, 0.0671, 0.4308], ["O", 0.4195, 0.8276, 0.562], ["Al", 0.9218, 0.2958, 0.7081], ["O", 0.6086, 0.5097, 0.7452], ["Al", 0.0745, 0.0143, 0.326], ["O", 0.2425, 0.6248, 0.7502], ["Al", 0.6111, 0.5456, 0.5098], ["Al", 0.9328, 0.4009, 0.532], ["O", 0.5417, 0.3334, 0.679], ["Hf", 0.4501, 0.0073, 0.5808], ["O", 0.3657, 0.3371, 0.4044], ["O", 0.5008, 0.7717, 0.7076], ["Al", 0.0558, 0.9856, 0.4427], ["Al", 0.9064, 0.3639, 0.8106], ["O", 0.4463, 0.4734, 0.5303], ["O", 0.693, 0.9053, 0.8828], ["O", 0.9781, 0.0752, 0.3551], ["O", 0.3901, 0.9459, 0.4873], ["O", 0.0534, 0.5841, 0.38], ["O", 0.7033, 0.3393, 0.3805], ["O", 0.4157, 0.8712, 0.3853], ["O", 0.4875, 0.4329, 0.889], ["Al", 0.8056, 0.6921, 0.4497], ["O", 0.157, 0.0165, 0.3845], ["Hf", 0.6114, 0.1955, 0.8235], ["O", 0.7643, 0.7037, 0.5158], ["O", 0.0167, 0.4434, 0.4679], ["O", 0.8188, 0.5221, 0.6849], ["Al", 0.7201, 0.4626, 0.3049], ["H", 0.1548, 0.5833, 0.29], ["H", 0.9601, 0.8108, 0.277], ["H", 0.6646, 0.5171, 0.2188], ["H", 0.6942, 0.7418, 0.3135], ["H", 0.6778, 0.794, 0.828], ["H", 0.5696, 0.4887, 0.8743], ["H", 0.7253, 0.913, 0.9183], ["H", 0.9379, 0.5261, 0.8695]]}, "definitions": "The barrier for holes is the channel's valence edge less the insulator's, and that for electrons is the insulator's conduction edge less the channel's. By our own rule, the glass's valence edge passes over one filled level for every 20 anions, which in oxides usually puts it 0.2 to 0.7 eV under the highest, and with nitrogen can put it further. Its conduction edge passes over up to as many empty levels that are spread over fewer than ten atoms.", "run_times": ["r²SCAN and HSE06 on the channel in our DFT code, 2 runs (3 to 12 atoms): 17 to 235 s each on 16 vCPUs (AMD EPYC, Intel Xeon).", "melt, quench and vibrations of the glass with PET-MAD, 6 runs (112 atoms): 1,629 to 2,533 s each on 4 vCPUs (AMD EPYC).", "r²SCAN relaxation of the glass in our DFT code, 6 runs (112 atoms): 223 to 724 s each on 16 vCPUs (AMD EPYC, Intel Xeon).", "levels of the glass in our DFT code, once with HSE06 and twice with dielectric-dependent PBE0, 6 runs (112 atoms): 414 to 774 s each on 16 vCPUs (AMD EPYC, Intel Xeon).", "melt and quench of the film with PET-MAD, 16 runs (152 atoms): 2,379 to 5,106 s each on 4 vCPUs (AMD EPYC).", "relaxation of the sheet on the film with PET-MAD and D3, 16 runs (188 atoms): 574 to 881 s each on 4 vCPUs (AMD EPYC).", "r²SCAN+rVV10 relaxation of the stack in our DFT code, 16 runs (188 atoms): 121 to 443 s each on 16 vCPUs (AMD EPYC, Intel Xeon)."]}